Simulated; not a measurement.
{"formula": "Tl3Bi2PuSe6", "space_group": "C2/m", "property": "electric field gradients and quadrupole couplings", "method": {"name": "r²SCAN+rVV10", "program": "dft", "known_error": "In our tests on 74 crystals, none a known magnet or with a U, 83 quadrupole couplings lay typically 10% from the measured ones, but small ones can be far off, and in four salts with nearly degenerate d orbitals Fe's Mössbauer splittings were mostly 1.6 to 3 times too large."}, "notes": ["The gradients are for atoms at rest. Vzz is the tensor's principal value of largest size. A coupling is the size of eQVzz/h, for the isotope's tabulated quadrupole moment Q (Stone, IAEA, INDC(NDS)-0833, 2021, and for Bi arXiv:2503.19488). A site's number counts its element's sites in the structure's order. The gradients are calculated with harder PAW data than usual, which can change the gradients at elements other than Bi by about a tenth.", "Spin–orbit coupling is left out, which can move the gradients at and beside Tl, Bi and Pu. In our tests it moved some heavy elements' by next to nothing, and Bi's in Bi₂Se₃ by over half.", "The gradients are those of the magnetic state, whose order, uneven filling of the orbitals or slight distortion can give a site a gradient or an asymmetry that the structure's symmetry forbids. Where it makes a site's atoms differ, the largest is given. An NQR line leaves out the hyperfine field of that order, which would split it.", "The remaining notes are on the crystal's structure and ground state.", "A partly filled 5f shell has several states in r²SCAN, and a calculation can end in one that is up to 0.1 eV per atom above the lowest, with another gap and another ranking of the magnetic orders.", "r²SCAN puts the filled 5f levels of plutonium too high and the empty ones too low, so the real gap may be much wider than r²SCAN's.", "The ground state's band edges weren't searched for again with spin–orbit coupling, so its gap with that may be too wide. The ground state's two gaps alone don't show whether spin–orbit coupling has inverted the bands.", "With spin–orbit coupling a gap in r²SCAN+rVV10 is usually too narrow, unless the bands are inverted, so it needn't be nearer the real one than the gap without.", "r²SCAN+rVV10 can choose the wrong magnetic order, or give one to a crystal that really has none."], "caution": "The crystal's structure or ground state is in some doubt; see the notes after the results.", "structure": {"cell": {"a": 7.385, "b": 12.749, "c": 7.956, "beta": 108.03}, "sites": [["Tl", "2a", 0, 0, 0], ["Tl", "4g", 0, 0.3334, 0], ["Bi", "4h", 0, 0.1668, 0.5], ["Pu", "2d", 0, 0.5, 0.5], ["Se", "4i", 0.2391, 0, 0.7155], ["Se", "8j", 0.2376, 0.3346, 0.7146]], "relaxed_in": "r²SCAN+rVV10", "starting_structure": "a calculated one from the Alexandria database"}, "values": {"sites": {"Tl1": {"Vzz_1e21_V_per_m2": -5.27, "asymmetry": 0.08}, "Tl2": {"Vzz_1e21_V_per_m2": -5.03, "asymmetry": 0.13}, "Bi": {"Vzz_1e21_V_per_m2": -4.28, "asymmetry": 0.01, "Vzz_axis": "at 55° to its shortest bond (to Se)", "isotope": "209Bi", "quadrupole_coupling_size_MHz": 43.7, "highest_NQR_line_MHz": 7.28}, "Pu": {"Vzz_1e21_V_per_m2": null}, "Se1": {"Vzz_1e21_V_per_m2": -16.0, "asymmetry": 0.04}, "Se2": {"Vzz_1e21_V_per_m2": -13.4, "asymmetry": 0.04}}}, "ground_state": {"method": "r²SCAN+rVV10", "program": "dft", "energy_above_hull_meV_per_atom": 2, "magnetic_order": "antiferromagnetic", "kind_of_order_is_decided_in_this_method": false}, "notes_on_the_results": {"notes": ["In 10²¹ V/m², Vzz comes out as +6.76 (asymmetry 0.51) at Pu. That isn't given as a value, since the f shell may be partly filled, and this calculation can't be relied on for which of its orbitals are filled.", "By Löwdin's projections, Bi's p orbital along the axis of Vzz holds 0.76 electrons, and the two across it 0.75 each on average. These counts move charge from anions to cations, so they compare only between sites with like neighbours, and to about 0.03 electron. In our tests an imbalance of under 0.2 electron followed the gradient poorly.", "The remaining notes are on the crystal's structure and ground state.", "The ground state's moments on plutonium are the spins alone, without the orbital moments that spin–orbit coupling brings. The real moments on plutonium, and their order, may be quite different, or they may vanish.", "The magnetic order is undecided, since the lowest states are too close to rank with confidence. The spins lie 7.4 Å or more apart and hardly couple, so they would be paramagnetic at all but the lowest temperatures."]}, "run_times": {"this_property": ["r²SCAN+rVV10 single point with electric field gradients (24 atoms, 64 k-points, spin-polarised, 800 eV cutoff): 8.6 min on 32 vCPUs (Intel Xeon).", "r²SCAN+rVV10 single point (24 atoms, 64 k-points, spin-polarised): 4.3 min on 16 vCPUs (Intel Xeon).", "Together these used 5.8 vCPU-hours."]}}